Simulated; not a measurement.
{"material": "amorphous SiO₂/largely crystalline HfO₂ with an oxide layer of 75% Nb and 25% Sc", "family": "dipole layers between amorphous silica and largely crystalline hafnia", "design": {"dopant": "Sc", "codopant": "Nb", "share": 75}, "added_cations_1e14_per_cm2": {"Nb": 5.44, "Sc": 1.81}, "method": "Learned potentials made this structure. NEP89 quenched the two films, and PET-MAD relaxed them, and then, with every mass set to 25 u, melted the middle of the stack at 5000 K, held it at 3200 K for 4.5 ps, cooled it to 1400 K in 9 ps and then to 100 K, and relaxed it. r²SCAN at 500 eV (PAW, Γ point, dipole correction) then relaxed it for up to 12 steps, towards 0.12 eV/Å. Atoms tagged 0 stayed where the potentials put them, and those tagged 2 moved as one body. The undoped stacks' and crystalline oxides' values were calculated beforehand in the DFT code, with the same PAW files. A threshold shift is the vacuum step of a blank, which is the same stack with a layer of HfO₂, less this stack's.", "check_against_measurements": "This method missed its check: for six elements, differences between mean shifts were 0.32 V off, where 0.25 was allowed and predicting no change gives 0.44. That supports a large change's direction, and not its size. The other quantities are unchecked. No measured shift was compared for Nb. Measured with Sc alone, in other stacks: −0.05 V for a whole film of its oxide, with fixed charge taken out (Adachi et al., ECS Transactions 11(4), 157, 2007).", "limits": "There is no silicon channel, gate metal or fixed charge, and the layer was put at the interface by hand. The potentials have no explicit long-range electrostatics. PET-MAD's energies favour large dipoles more than r²SCAN's do, so it probably exaggerates differences between layers. The slab's free faces can set its gap. The melt's height is fixed by an assumed volume for each oxide, which the added thickness mostly repeats.", "note": "This is one small glass. Its step scatters from glass to glass by 0.6 to 1.2 V, depending on the layer, so only the mean of many is a prediction. A state's shares are as the DFT code divides it among the atoms, and another division would give other shares.", "zero_of_the_shifts": "The blank only adds HfO₂ to HfO₂, which should shift nothing, yet its vacuum step lies 0.26 ± 0.05 V from that of the stack with no layer, for an unknown cause. So the zero of these shifts is unsure by about that much, and those from the blank were mostly more negative than the measured ones. This layer's mean shift is negative from the blank and positive from the stack with no layer, so the calculation doesn't show which way it moves a threshold.", "threshold_shift_of_all_cells_V": {"mean": -0.205, "standard_error": 0.066, "cells": 126, "mean_from_the_stack_with_no_layer": 0.056}, "r2SCAN": {"vacuum_step_hafnia_less_silica_eV": -1.438, "slab_gap_eV": 3.192, "highest_filled_state_shares": {"O": 0.96, "Si": 0.0, "Hf": 0.04, "Sc": 0.0, "Nb": 0.0}, "lowest_empty_state_shares": {"O": 0.3, "Si": 0.01, "Hf": 0.01, "Sc": 0.01, "Nb": 0.67}, "threshold_shift_V": 0.521, "largest_force_left_eV_per_angstrom": 0.109, "dopants": {"Nb": {"effective_coordination_number": 4.89, "oxygen_bond_angstrom": 1.933, "share_of_its_oxygens_on_Si": 0.48, "share_of_its_oxygens_on_Hf": 0.33}, "Sc": {"effective_coordination_number": 5.87, "oxygen_bond_angstrom": 2.164, "share_of_its_oxygens_on_Si": 0.31, "share_of_its_oxygens_on_Hf": 0.62}}, "Si_O_Si_bridges": 40, "oxygens_on_one_Si": 16, "O_O_bonds": 0}, "structure_from_the_learned_potentials": {"cell_angstrom": [10.5, 10.5, 30.0], "elements": "O O O O O O O O O O Si O O Si O Si O Si Si Si O O Si O Si Si O O O O O O O O O Si Si Si Si O O O O Si Si Si Si O O O O O O Si O Si Si Si O Si Si O O O Si O O O O O O O O O Hf O O Hf O O O O Hf Hf O Hf Hf O O O O O O O Hf Hf Hf O O O Hf O O O O Hf O O O O O Hf Hf O O O O Hf O O O Hf Hf O O Hf Hf O O O Hf O Hf O O Hf Hf O Hf O Hf O O O Sc O Nb O O Nb Nb O O O O O O O O O O Nb O O Nb Nb O O O Sc", "tags": "11111101011001100110110011000111111010000000110010101101010001010100000021221212222211112112111112211221111222121222221121212211222221111121221111111111111111111111111111", "positions_angstrom": [[1.755, 5.047, 11.42], [0.202, 9.213, 13.053], [9.367, 10.21, 11.086], [1.255, 0.437, 10.226], [9.718, 4.735, 11.245], [7.913, 8.732, 12.59], [4.453, 9.65, 7.016], [8.917, 6.798, 14.973], [8.537, 1.467, 6.568], [8.465, 7.025, 10.776], [2.905, 6.023, 11.992], [7.376, 3.233, 5.255], [0.946, 4.693, 7.257], [3.703, 1.396, 14.326], [5.49, 0.192, 10.822], [6.876, 3.673, 9.178], [5.668, 2.308, 6.78], [4.153, 0.578, 11.694], [1.723, 1.972, 10.485], [7.638, 4.477, 6.296], [7.434, 4.733, 10.216], [6.983, 2.111, 9.666], [7.037, 1.801, 6.04], [3.736, 7.984, 9.075], [9.208, 9.718, 12.629], [10.343, 10.284, 9.794], [4.227, 7.091, 6.669], [0.634, 2.072, 6.848], [2.06, 8.692, 7.15], [6.484, 6.628, 15.542], [3.323, 5.359, 13.434], [4.064, 6.075, 10.849], [4.349, 7.587, 16.645], [0.783, 2.636, 11.641], [0.26, 4.388, 13.592], [10.15, 5.696, 7.28], [7.526, 6.079, 14.411], [1.544, 3.213, 7.586], [5.978, 0.838, 9.427], [6.539, 0.26, 5.663], [0.088, 8.867, 8.982], [5.784, 6.479, 8.645], [7.687, 3.846, 7.794], [4.573, 2.698, 7.906], [7.277, 7.498, 11.768], [4.876, 7.094, 9.877], [0.469, 8.68, 7.4], [9.09, 5.178, 6.155], [5.947, 7.812, 10.894], [5.279, 3.87, 8.82], [6.99, 6.374, 12.922], [10.352, 9.984, 6.624], [3.226, 1.78, 11.049], [5.241, 8.962, 16.756], [9.738, 0.863, 8.755], [0.514, 4.188, 11.997], [5.798, 6.813, 7.038], [8.831, 5.566, 10.214], [4.536, 1.378, 8.862], [9.944, 0.983, 7.154], [3.575, 8.362, 7.486], [2.316, 7.463, 12.362], [6.461, 5.6, 6.209], [4.63, 1.63, 15.623], [6.073, 9.755, 6.879], [4.246, 10.089, 17.379], [9.519, 5.755, 8.774], [6.605, 8.215, 6.727], [3.15, 3.108, 7.245], [6.627, 10.364, 8.295], [1.504, 2.949, 9.174], [10.481, 7.232, 6.883], [4.856, 1.282, 22.928], [3.221, 5.493, 17.249], [1.354, 8.003, 24.318], [1.351, 9.256, 22.734], [1.058, 10.35, 19.977], [6.602, 5.418, 23.217], [4.712, 1.22, 13.079], [1.356, 6.531, 22.93], [6.602, 4.043, 24.688], [8.35, 9.258, 22.735], [10.103, 5.42, 23.217], [4.855, 2.751, 24.319], [1.368, 5.526, 15.555], [1.391, 1.863, 20.451], [10.144, 9.95, 18.492], [9.915, 5.85, 21.046], [8.353, 6.534, 22.927], [6.92, 5.212, 17.417], [10.162, 3.295, 16.214], [1.356, 4.005, 22.738], [8.229, 6.358, 19.133], [6.701, 8.348, 20.666], [4.188, 2.0, 17.47], [10.154, 5.213, 19.152], [2.841, 9.927, 19.095], [3.105, 1.603, 24.745], [3.103, 4.044, 24.696], [8.763, 0.156, 13.899], [8.316, 1.927, 20.437], [10.098, 1.605, 24.745], [3.105, 6.855, 24.745], [6.609, 5.834, 21.125], [8.118, 4.556, 14.601], [6.786, 4.711, 19.393], [10.075, 1.736, 21.309], [6.603, 9.295, 24.693], [8.354, 1.286, 22.919], [4.853, 6.533, 22.926], [1.09, 3.7, 19.236], [10.101, 0.169, 23.218], [4.793, 2.083, 20.958], [6.602, 6.852, 24.744], [10.103, 6.854, 24.743], [4.859, 9.258, 22.732], [4.85, 4.006, 22.736], [3.103, 0.169, 23.217], [3.304, 5.911, 21.007], [8.626, 3.695, 19.389], [1.352, 1.281, 22.934], [4.938, 7.147, 20.79], [4.855, 8.002, 24.317], [1.399, 6.211, 18.813], [3.104, 9.296, 24.686], [8.353, 2.753, 24.314], [6.31, 9.924, 19.483], [3.155, 0.678, 21.06], [8.353, 4.011, 22.732], [6.608, 1.602, 24.742], [8.352, 8.003, 24.318], [10.102, 4.046, 24.689], [6.606, 0.166, 23.217], [7.762, 1.153, 16.459], [0.44, 0.523, 16.574], [2.91, 4.92, 19.276], [8.495, 7.386, 20.871], [8.145, 0.318, 19.185], [1.353, 2.754, 24.322], [5.058, 1.106, 19.172], [3.104, 5.416, 23.222], [10.098, 9.296, 24.69], [10.311, 1.591, 18.787], [6.557, 0.621, 21.166], [2.059, 7.189, 16.872], [4.73, 4.533, 15.486], [0.797, 2.129, 17.237], [6.149, 9.469, 15.481], [5.029, 6.083, 19.053], [5.168, 5.707, 16.895], [9.921, 4.914, 15.277], [2.092, 8.1, 15.03], [6.501, 3.083, 20.562], [8.953, 9.051, 16.831], [2.445, 1.365, 18.442], [4.32, 8.822, 19.863], [4.939, 3.756, 18.189], [9.542, 8.572, 19.766], [6.45, 8.617, 17.846], [2.793, 2.778, 14.105], [3.286, 9.777, 12.06], [2.884, 4.412, 15.019], [3.223, 3.181, 20.423], [2.495, 3.033, 16.651], [2.051, 9.034, 13.462], [7.951, 10.195, 15.593], [1.544, 8.872, 17.968], [2.662, 0.161, 14.415], [9.73, 5.752, 17.133], [8.145, 7.054, 17.079]]}, "structure_after_r2SCAN": {"cell_angstrom": [10.5, 10.5, 30.0], "elements": "O O O O O O O O O O Si O O Si O Si O Si Si Si O O Si O Si Si O O O O O O O O O Si Si Si Si O O O O Si Si Si Si O O O O O O Si O Si Si Si O Si Si O O O Si O O O O O O O O O Hf O O Hf O O O O Hf Hf O Hf Hf O O O O O O O Hf Hf Hf O O O Hf O O O O Hf O O O O O Hf Hf O O O O Hf O O O Hf Hf O O Hf Hf O O O Hf O Hf O O Hf Hf O Hf O Hf O O O Sc O Nb O O Nb Nb O O O O O O O O O O Nb O O Nb Nb O O O Sc", "tags": "11111101011001100110110011000111111010000000110010101101010001010100000021221212222211112112111112211221111222121222221121212211222221111121221111111111111111111111111111", "positions_angstrom": [[1.886, 4.99, 11.51], [0.186, 9.326, 13.064], [9.342, 10.243, 11.052], [1.258, 0.417, 10.225], [9.819, 4.782, 11.216], [7.95, 8.762, 12.591], [4.453, 9.65, 7.016], [9.138, 6.874, 14.794], [8.537, 1.467, 6.568], [8.506, 7.042, 10.755], [2.92, 6.126, 12.01], [7.376, 3.233, 5.255], [0.946, 4.693, 7.257], [3.734, 1.536, 14.209], [5.527, 0.169, 10.809], [6.876, 3.673, 9.178], [5.668, 2.308, 6.78], [4.194, 0.575, 11.664], [1.729, 1.954, 10.471], [7.638, 4.477, 6.296], [7.475, 4.71, 10.227], [6.98, 2.111, 9.661], [7.037, 1.801, 6.04], [3.736, 7.984, 9.075], [9.202, 9.806, 12.607], [10.341, 10.282, 9.783], [4.227, 7.091, 6.669], [0.634, 2.072, 6.848], [2.06, 8.692, 7.15], [6.731, 6.853, 15.465], [3.476, 5.618, 13.466], [4.087, 6.156, 10.881], [4.507, 7.686, 16.507], [0.799, 2.616, 11.632], [0.287, 4.364, 13.573], [10.15, 5.696, 7.28], [7.703, 6.169, 14.333], [1.544, 3.213, 7.586], [5.978, 0.838, 9.427], [6.539, 0.26, 5.663], [0.088, 8.867, 8.982], [5.784, 6.479, 8.645], [7.687, 3.846, 7.794], [4.573, 2.698, 7.906], [7.324, 7.54, 11.735], [4.898, 7.129, 9.876], [0.469, 8.68, 7.4], [9.09, 5.178, 6.155], [5.996, 7.851, 10.863], [5.279, 3.87, 8.82], [7.076, 6.389, 12.872], [10.352, 9.984, 6.624], [3.232, 1.749, 11.022], [5.338, 9.094, 16.595], [9.738, 0.863, 8.755], [0.582, 4.177, 11.984], [5.798, 6.813, 7.038], [8.858, 5.568, 10.218], [4.536, 1.378, 8.862], [9.944, 0.983, 7.154], [3.575, 8.362, 7.486], [2.181, 7.516, 12.298], [6.461, 5.6, 6.209], [4.687, 1.708, 15.499], [6.073, 9.755, 6.879], [4.306, 10.18, 17.227], [9.519, 5.755, 8.774], [6.605, 8.215, 6.727], [3.15, 3.108, 7.245], [6.627, 10.364, 8.295], [1.504, 2.949, 9.174], [10.481, 7.232, 6.883], [5.149, 1.288, 22.73], [3.454, 5.538, 16.95], [1.647, 8.009, 24.119], [1.644, 9.263, 22.536], [1.236, 10.428, 19.89], [6.895, 5.424, 23.019], [4.767, 1.29, 12.997], [1.649, 6.537, 22.732], [6.895, 4.05, 24.489], [8.643, 9.265, 22.536], [10.396, 5.426, 23.019], [5.148, 2.757, 24.121], [1.535, 5.636, 15.416], [1.661, 1.935, 20.35], [10.362, 10.044, 18.331], [10.212, 5.924, 20.841], [8.646, 6.54, 22.729], [7.157, 5.264, 17.217], [10.301, 3.52, 16.334], [1.649, 4.012, 22.539], [8.44, 6.417, 18.956], [6.954, 8.381, 20.475], [4.34, 2.033, 17.36], [10.446, 5.324, 18.95], [3.02, 9.963, 18.991], [3.398, 1.61, 24.547], [3.396, 4.051, 24.498], [8.727, 0.314, 13.804], [8.672, 2.034, 20.176], [10.392, 1.611, 24.546], [3.398, 6.861, 24.547], [6.866, 5.858, 20.928], [8.24, 4.655, 14.632], [7.05, 4.768, 19.183], [10.349, 1.953, 21.201], [6.896, 9.301, 24.495], [8.647, 1.293, 22.721], [5.146, 6.54, 22.728], [1.343, 3.749, 19.055], [10.394, 0.175, 23.02], [5.095, 2.12, 20.776], [6.895, 6.859, 24.546], [10.396, 6.861, 24.545], [5.152, 9.264, 22.534], [5.143, 4.012, 22.538], [3.396, 0.175, 23.019], [3.607, 5.895, 20.807], [8.918, 3.821, 19.174], [1.645, 1.288, 22.736], [5.196, 7.185, 20.596], [5.148, 8.009, 24.119], [1.749, 6.236, 18.631], [3.397, 9.302, 24.488], [8.646, 2.759, 24.115], [6.571, 9.993, 19.345], [3.442, 0.699, 20.886], [8.646, 4.017, 22.533], [6.901, 1.608, 24.544], [8.645, 8.009, 24.12], [10.395, 4.053, 24.491], [6.899, 0.172, 23.019], [7.724, 1.284, 16.395], [0.598, 0.691, 16.529], [3.241, 4.906, 19.066], [8.75, 7.426, 20.688], [8.41, 0.333, 19.038], [1.646, 2.761, 24.124], [5.322, 1.142, 18.987], [3.397, 5.423, 23.024], [10.391, 9.302, 24.492], [10.458, 1.677, 18.742], [6.823, 0.676, 20.994], [2.224, 7.263, 16.737], [5.053, 4.65, 15.313], [0.97, 2.298, 17.208], [6.16, 9.631, 15.289], [5.276, 6.185, 18.823], [5.425, 5.844, 16.707], [10.082, 5.046, 15.207], [2.246, 8.268, 14.95], [6.799, 3.105, 20.302], [9.088, 9.211, 16.644], [2.621, 1.42, 18.365], [4.538, 8.851, 19.693], [5.057, 3.826, 18.092], [9.768, 8.56, 19.506], [6.606, 8.8, 17.634], [2.953, 2.988, 14.02], [3.394, 9.733, 12.034], [3.134, 4.577, 15.0], [3.486, 3.204, 20.275], [2.666, 3.128, 16.588], [2.06, 9.15, 13.38], [7.955, 10.341, 15.504], [1.707, 8.939, 17.85], [2.611, 0.372, 14.228], [10.031, 6.067, 17.012], [8.38, 7.243, 16.974]]}, "run_times": ["melt and quench of 2 cells with the learned potential PET-MAD, 64 runs (170 atoms): 2,147 to 6,907 s each on 4 vCPUs (AMD EPYC, Intel Xeon).", "r²SCAN relaxation, 126 runs (170 atoms): 148 to 974 s each on 16 vCPUs (AMD EPYC, Intel Xeon).", "HSE06 single point, 4 runs (170 atoms): 543 to 800 s each on 16 vCPUs (AMD EPYC, Intel Xeon)."]}